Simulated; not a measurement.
{"formula": "ZnSeO4", "space_group": "I-4", "property": "band gap", "method": {"name": "HSE06, without phonons or spin–orbit coupling, but for the values that name the coupling", "program": "dft", "known_error": "In our tests on crystals other than halides to which it gave 4 to 6 eV, HSE06 missed 14 measured band gaps by 0.4 eV on average, nearly always too narrow, and 28 edges of absorption by as much, either way."}, "notes": ["Coordinates of k are in the reciprocal axes of the conventional cell."], "caution": "The crystal's structure or ground state is in some doubt; see the notes after the results.", "structure": {"cell": {"a": 5.177, "c": 7.487}, "sites": [["Zn", "2a", 0, 0, 0], ["Se", "2c", 0, 0.5, 0.25], ["O", "8g", 0.1564, 0.2862, 0.1283]], "relaxed_in": "r²SCAN", "starting_structure": "a calculated one from the Alexandria database"}, "values": {"band_gap_eV": 5.31, "gap_type": "indirect", "valence_top_at": "zone-boundary point k = (0.5, 0, 0.5)", "conduction_bottom_at": "Γ", "least_direct_gap_eV": 5.79, "least_direct_gap_at": "Γ", "band_gap_with_spin_orbit_eV": 5.31}, "ground_state": {"method": "r²SCAN", "program": "dft", "energy_above_hull_meV_per_atom": 27, "band_gap_eV": 3.91, "magnetic_order": "none"}, "notes_on_the_results": {"notes": ["Spin–orbit coupling doesn't change the gap in r²SCAN on this structure, and so is taken not to change HSE06's.", "The remaining notes are on the crystal's structure and ground state.", "The crystal lies 27 meV per atom above another structure of this formula, one from the Materials Project in space group Pnma."]}, "run_times": {"this_property": ["HSE06 single point (6 atoms, 4×4×4 k-mesh): 9 s on 16 vCPUs (AMD EPYC).", "r²SCAN+SOC single point with band energies (6 atoms, 5×5×5 k-mesh, with a search for the band edges over many further k-points): 10 s on 16 vCPUs (AMD EPYC).", "Together these used 5.1 vCPU-minutes.", "Of these, the runs added for a study of the band edges with spin–orbit coupling (methods run: r²SCAN+SOC) used 2.7 vCPU-minutes.", "A calculation may also rest on runs that weren't added for it."]}}